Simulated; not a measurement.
{"formula": "CaLa3Rh2", "space_group": "C2/m", "property": "plasma frequency and Fermi velocity", "method": {"name": "r²SCAN", "program": "The DFT code and BoltzTraP2 26.3.1", "known_error": "In our tests on 28 metals, its plasma frequencies missed the measured ones by 13% in the median and were mostly too high, most of all in the magnets Fe and FeSn, at 1.7 and 2.6 times the measured."}, "notes": ["BoltzTraP2 interpolated the bands from 1130 irreducible k-points. The sums over the Fermi surface are at 300 K, without spin–orbit coupling. The plasma frequency is Drude's, unscreened. All electrons are taken to have one mean free path λ, which isn't calculated. Correlations that make electrons heavier are left out.", "These are the figures of the magnetic order that is given, and can change much with that order."], "caution": "The crystal's structure or ground state is in some doubt; see the notes after the results.", "values": {"plasma_frequency_eV": 2.26, "rms_fermi_velocity_1e5_m_per_s": 2.82, "resistivity_times_mean_free_path_1e-16_ohm_m2": 29.3, "lowest_plasma_frequency_eV": 1.99, "highest_plasma_frequency_eV": 2.42, "resistivity_times_mean_free_path_along_best_axis_1e-16_ohm_m2": 26.8, "resistivity_times_mean_free_path_along_worst_axis_1e-16_ohm_m2": 34.4, "spin_polarisation_of_current_percent": 24}, "structure": {"cell": {"a": 17.411, "b": 4.223, "c": 12.571, "beta": 124.14}, "sites": [["Ca", "4i", 0.0621, 0, 0.193], ["La", "4i", 0.1943, 0, 0.5655], ["La", "4i", 0.3174, 0, 0.9508], ["La", "4i", 0.4417, 0, 0.3143], ["Rh", "4i", 0.1277, 0, 0.8686], ["Rh", "4i", 0.3736, 0, 0.6129]], "relaxed_in": "r²SCAN", "starting_structure": "a calculated one from the Alexandria database"}, "ground_state": {"method": "r²SCAN", "program": "dft", "energy_above_hull_meV_per_atom": 37, "magnetic_order": "ferromagnetic", "kind_of_order_is_decided_in_this_method": false}, "notes_on_the_results": {"notes": ["The plasma frequency is 2.42 eV at 16° from the normal to the ab plane, 2.34 along b and 1.99 at 16° from a, with a root mean square of 2.26.", "The resistivity times λ is 26.8 × 10⁻¹⁶ Ω m² at 19° from the normal to the ab plane, 27.8 along b and 34.4 at 19° from a, with a harmonic mean of 29.3.", "The mean plasma frequency is 1.78 eV for the majority spin and 1.39 eV for the minority spin, which add in squares. In these sums the two spins have 0.42 and 0.36 states per eV and atom, with root-mean-square velocities of 3.02 and 2.56 × 10⁵ m/s. With one relaxation time, the current's spin polarisation is 24%, in favour of the majority spin.", "The remaining notes are on the crystal's structure and ground state.", "The magnetic order is undecided, since the lowest states are too close to rank with confidence. DFT often gives a metal weak moments that the real one lacks, so this one's may not be real."]}, "run_times": {"this_property": ["r²SCAN single point with band energies, 8 runs (12 atoms, 240 k-points, spin-polarised): from 1.7 min (bands at 148 k-points) to 2.9 min (bands at 565 k-points) on 16 vCPUs (AMD EPYC), summing to 18 min.", "BoltzTraP2, band interpolation and Boltzmann transport, 4 runs (12 atoms): from 4 s (14 bands, 62 irreducible k-points) to 8 s (15 bands, 1,130 irreducible k-points) on 4 vCPUs (AMD EPYC), summing to 22 s.", "Together these used 4.7 vCPU-hours."]}}